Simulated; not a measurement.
{"formula": "VMoPt2", "space_group": "Cmmm", "property": "orbital make-up of the electronic states", "method": {"name": "r²SCAN, with Löwdin's projections of the states", "program": "our DFT code", "known_error": "In our tests on 61 crystals, our DFT code and VASP agreed within 0.05 eV on a centre and 1 point on a share nine times in ten, but another choice of orbitals often changes a share by 10 to 60% of itself, and typically moves a centre by 0.1 eV, or by 0.3 for an early metal's d and 0.7 for a metal's p."}, "notes": ["Our DFT code projects the states on free atoms' orbitals, made orthogonal by Löwdin's method, and our own script averages over energy, so counts and shares are approximate.", "A shell's centre is the mean energy of the middle 80% of its filled states, over all its element's atoms, and its marks are the means around their 10% and 90% points. Its count includes its share of the bonds, so a formally empty shell has one too.", "Energies are from the Fermi level, and states are counted down to −12 eV, or −17 for V 3d and Mo 4d. A shell may have gaps between its marks, so its centre is a mean and needn't be a level. Weight in a distant band can pull a mark far out, and the centre too.", "Densities of states are of both spins, and are converged to about 5%, except beside narrow peaks and in dips. Those at the Fermi level are averaged over about 0.1 eV, so beside a steep edge they take in its tail.", "The rest of the states lies in shells that aren't named, such as most elements' outer s, or in no orbital, as between the atoms. Most metals' empty p shells aren't projected on, so their neighbours' counts and shares take in part of that weight.", "These states are calculated without spin–orbit coupling, which would split Pt 5d.", "The remaining notes are on the crystal's structure and ground state.", "r²SCAN can give a metal moments that are too large, or that the real one lacks, and can choose the wrong order."], "values": {"filled_shells": {"V 3d": {"electrons_per_atom": 3.8, "centre_eV": -1.83, "lower_mark_eV": -5.2, "upper_mark_eV": -0.4}, "Mo 4d": {"electrons_per_atom": 5.3, "centre_eV": -2.83, "lower_mark_eV": -6.1, "upper_mark_eV": -0.6}, "Pt 5d": {"electrons_per_atom": 8.8, "centre_eV": -4.35, "lower_mark_eV": -6.3, "upper_mark_eV": -2.0}}, "states_at_the_fermi_level_per_eV_per_atom": 0.77, "mean_states_per_eV_per_atom_in_ranges_from_the_fermi_level": {"−1.5 to 0 eV": 0.86, "−0.3 to 0 eV": 0.66, "0 to 0.3 eV": 0.73, "0 to 1.5 eV": 0.8}, "shares_at_the_fermi_level_percent": {"Mo 4d": 38, "V 3d": 33, "Pt 5d": 17, "the rest": 11}, "states_at_the_fermi_level_per_eV_per_atom_of_its_element": {"V 3d": 1.03, "Mo 4d": 1.19, "Pt 5d": 0.27}}, "structure": {"cell": {"a": 5.407, "b": 8.049, "c": 2.711}, "sites": [["V", "2a", 0, 0, 0], ["Mo", "2b", 0.5, 0, 0], ["Pt", "4f", 0.25, 0.25, 0.5]], "relaxed_in": "r²SCAN", "starting_structure": "a calculated one from the Alexandria database"}, "ground_state": {"method": "r²SCAN", "program": "our DFT code", "energy_above_hull_meV_per_atom": 46, "magnetic_order": "antiferromagnetic"}, "notes_on_the_results": {"notes": ["Within 1.5 eV of the Fermi level the density of states, per eV and atom and averaged over about 0.1 eV, is highest (1.12) at the lower end of that range. Within 1.5 eV of the Fermi level it is lowest (0.60) at +0.30 eV."]}, "run_times": {"this_property": ["Our DFT code, r²SCAN single point with density of states (8 atoms, 9×9×9 k-mesh, 16×16×16 k-mesh for the density of states, spin-polarised): 59 s on 16 vCPUs (Intel Xeon)."]}}